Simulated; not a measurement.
{"series": "Capture at the levels of Si_i in β-Si₃N₄", "what_changes": "the charge", "about": "These values are gathered from the members' own records, and the series may have further members that aren't given here. A pair of members is compared in the methods that have both. The methods disagree on it if two put it in opposite orders, each by more than any stated margin, and it's otherwise too close to tell if one is within that margin. Signs are counted likewise. A percentage is null where the mean size is within the margin. Agreement between methods doesn't show that they're right.", "quantities": [{"quantity": "the level above the valence band, in eV", "methods_and_checks": ["DFT, in supercells of 120 to 224 sites, with the screened hybrid HSE06, r²SCAN with 1/ε∞ of exact exchange (DD-r²SCAN), the middle-range hybrid HISS and plain r²SCAN. Each has its own band edges and its own curves, along the line between the two charges' minima. A small v is a vacancy. HSE06's levels passed their lab check, missing 55 measured ones, mostly in Si, Ge and GaN, by 0.13 eV on average (10% of the gap), while HISS's and r²SCAN's failed it. HSE06's differences within a host missed by 0.14 eV, nearly their own mean size, its only three in oxides were about 0.4 eV too shallow, and no gate oxide or silicon nitride was checked."], "members": [{"member": "(+2/+1)", "note": "Its own record has further notes.", "HSE06": 2.2, "DD-r²SCAN": 2.7, "HISS": 2.66, "r²SCAN": 1.57}, {"member": "(+1/0)", "note": "Its own record has further notes.", "HSE06": 3.59, "DD-r²SCAN": 4.18, "HISS": 4.15, "r²SCAN": 2.97}, {"member": "(0/-1)", "note": "Its own record has further notes.", "HSE06": 4.03, "DD-r²SCAN": 4.58, "HISS": 4.6, "r²SCAN": 3.35}, {"member": "(-1/-2)", "HSE06": 4.58, "DD-r²SCAN": 5.3, "HISS": 5.36, "r²SCAN": 3.93}, {"member": "(-2/-3)", "note": "Its own record has further notes.", "HSE06": 4.92, "DD-r²SCAN": 5.53, "HISS": 5.55, "r²SCAN": 4.25}], "agreement": {"margin": 0.03, "all methods": {"on_each_member's_sign": {"agree": 5, "disagree": 0}, "on_each_pair's_order": {"agree": 10, "disagree": 0}}, "DD-r²SCAN against HSE06": {"on_each_member's_sign": {"agree": 5, "disagree": 0}, "on_each_pair's_order": {"agree": 10, "disagree": 0}, "mean_difference": 0.594, "mean_absolute_difference_as_percent_of_the_mean_size": 15.4, "mean_absolute_difference_in_changes_between_members_as_percent_of_their_mean_size": 7.8}, "HISS against HSE06": {"on_each_member's_sign": {"agree": 5, "disagree": 0}, "on_each_pair's_order": {"agree": 10, "disagree": 0}, "mean_difference": 0.6, "mean_absolute_difference_as_percent_of_the_mean_size": 15.5, "mean_absolute_difference_in_changes_between_members_as_percent_of_their_mean_size": 11.0}, "r²SCAN against HSE06": {"on_each_member's_sign": {"agree": 5, "disagree": 0}, "on_each_pair's_order": {"agree": 10, "disagree": 0}, "mean_difference": -0.65, "mean_absolute_difference_as_percent_of_the_mean_size": 16.8, "mean_absolute_difference_in_changes_between_members_as_percent_of_their_mean_size": 2.5}}}, {"quantity": "the mean of the two charges' relaxation energies, in eV", "methods_and_checks": ["DFT, in supercells of 120 to 224 sites, with the screened hybrid HSE06, r²SCAN with 1/ε∞ of exact exchange (DD-r²SCAN), the middle-range hybrid HISS and plain r²SCAN. Each has its own band edges and its own curves, along the line between the two charges' minima. A small v is a vacancy. These missed their lab check: 20 in HSE06, mostly in GaN, were too large by 0.17 eV on average (53% of their mean), as an offset and not a factor, though changes within a host were good to 28%."], "members": [{"member": "(+2/+1)", "note": "Its own record has further notes.", "HSE06": 0.74, "DD-r²SCAN": 0.77, "HISS": 0.81, "r²SCAN": 0.69}, {"member": "(+1/0)", "note": "Its own record has further notes.", "HSE06": 0.97, "HISS": 1.01, "r²SCAN": 0.95}, {"member": "(0/-1)", "note": "Its own record has further notes.", "HSE06": 1.37, "DD-r²SCAN": 1.46, "HISS": 1.48, "r²SCAN": 1.34}, {"member": "(-1/-2)", "HSE06": 1.25, "DD-r²SCAN": 1.31, "HISS": 1.32, "r²SCAN": 1.23}, {"member": "(-2/-3)", "note": "Its own record has further notes. r²SCAN's rests on an extended curve.", "HSE06": 1.6, "DD-r²SCAN": 1.71, "HISS": 1.75}]}, {"quantity": "the classical barrier to capturing an electron, in eV, where the level is in the gap and the curves give one under 2.5", "methods_and_checks": ["DFT, in supercells of 120 to 224 sites, with the screened hybrid HSE06, r²SCAN with 1/ε∞ of exact exchange (DD-r²SCAN), the middle-range hybrid HISS and plain r²SCAN. Each has its own band edges and its own curves, along the line between the two charges' minima. A small v is a vacancy. These missed their lab check: half of 16 in HSE06 were 0.12 to 2.3 eV where the measured activation energy is under 0.09, so a high one doesn't show that the real capture is slow."], "members": [{"member": "(+2/+1)", "note": "Its own record has further notes. HSE06's is over 2.5."}, {"member": "(+1/0)", "note": "Its own record has further notes."}, {"member": "(0/-1)", "note": "Its own record has further notes. HSE06's, DD-r²SCAN's, HISS's and r²SCAN's rest on an extended curve.", "HSE06": 0.02, "HISS": 0.04, "r²SCAN": 0.01}, {"member": "(-1/-2)", "HSE06": 0.06, "r²SCAN": 0.01}, {"member": "(-2/-3)", "note": "Its own record has further notes. r²SCAN's rests on an extended curve.", "r²SCAN": 0.05}]}, {"quantity": "the classical barrier to capturing a hole, in eV, where the level is in the gap and the curves give one under 2.5", "methods_and_checks": ["DFT, in supercells of 120 to 224 sites, with the screened hybrid HSE06, r²SCAN with 1/ε∞ of exact exchange (DD-r²SCAN), the middle-range hybrid HISS and plain r²SCAN. Each has its own band edges and its own curves, along the line between the two charges' minima. A small v is a vacancy. These missed their lab check: half of 16 in HSE06 were 0.12 to 2.3 eV where the measured activation energy is under 0.09, so a high one doesn't show that the real capture is slow."], "members": [{"member": "(+2/+1)", "note": "Its own record has further notes. HSE06's is not found, as the level stops moving."}, {"member": "(+1/0)", "note": "Its own record has further notes. HSE06's is over 2.5."}, {"member": "(0/-1)", "note": "Its own record has further notes. HSE06's is not found, as too few points count."}, {"member": "(-1/-2)", "note": "HSE06's is over 2.5. r²SCAN's rests on an extended curve."}, {"member": "(-2/-3)", "note": "Its own record has further notes."}]}]}